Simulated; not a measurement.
{"property": "core-level binding energies and their shifts (XPS)", "surface": "bare Ta(110)", "species": "AcOH (acetic acid), after a reaction on the surface. It is split into C2H3O (bonded to the surface's Ta) and OH (bonded to the surface's Ta). Within the adsorbate 1 C–O bond opened.", "structure_from": "r²SCAN+rVV10 in our DFT code relaxed it, after a search with a learned potential. That search was for the whole adsorbate and met this product on the way, so other products may lie lower, and the barrier to it wasn't calculated. In that functional it lies at -4.96 eV from the clean slab and the free adsorbate.", "series": ["Core levels of the products of the adsorption of AcOH on the close-packed faces of bare metals, changing the metal"], "slab": "The slab was cut from the bulk crystal, with 4 atomic layers. The lowest 2 are held at the bulk's places. Here its cell has 64 Ta, 2 C, 2 O and 4 H in all, on 1.23 nm², which makes 0.81 of the added species per nm².", "definition": "A binding energy is the energy that takes one electron out of that atom's core shell, with the other electrons relaxed and the nuclei held, as in the main line of an X-ray photoelectron spectrum (XPS). It counts from the Fermi level. For a shift from a gas, the clean face's work function is added. A shift is this line less the other, so that a positive one is a higher binding energy. Its initial-state part is the change in the depth of the shell's Kohn–Sham level without a hole, and its final-state part is the rest, which is negative where the hole is better screened. Satellites, multiplets and vibrations are left out.", "method": "Plane-wave PAW DFT in VASP 6.6.1, in r²SCAN, RPBE and PBEsol, all on that one structure, with a cutoff of 450 eV, real-space projectors, Gaussian smearing of 0.15 eV, a shifted 3×3 mesh, and the Coulomb kernel cut off across the vacuum. The PAW files are Ta_pv, C, O and H. Each energy is the difference of two self-consistent total energies, with and without the hole (ΔSCF). The hole is spherical and has no spin, and the rest of the core is frozen. The runs have no spin. The electron goes to the Fermi level. Our own classical correction, for a charge and its mirror image with the calculated dipole, takes out the repulsion of the hole's periodic images. Charges are Bader's, from critic2, and count the hole's own. They're only a rough guide to a shift, since a hole makes its atom's basin swell, and the border between two atoms of one element moves easily. So a species' gain of Bader electrons overstates what the hole draws from the slab, most of all where its atom is bonded to the surface. A bond here is a distance within about 0.4 Å of the sum of two covalent radii.", "scale": "The calculation gives only differences, so each functional is made to match one measured line of each element, which no shift depends on: O 1s at 539.9 eV in H2O gas (as given by Ozaki et al., 2016); C 1s at 290.84 eV in CH4 gas (as given by Wang and Chong, 2025); Ta 4f7/2 at 21.6 eV from the Fermi level in tantalum (as given by the X-Ray Data Booklet).", "known_errors": "Our lab check was on faces of metals, clean and with atoms or small molecules. r²SCAN missed 19 measured shifts of the substrate's own top atoms by 0.07 eV on average, or 20% of their mean size (RPBE by 0.06 eV and PBEsol by 0.06 eV), and by 0.1 at most, and had the right sign in 15 of the 15 of 0.2 eV or more. It missed 34 binding energies by 0.20 eV on average, or 0.05% (RPBE by 0.26 eV and PBEsol by 0.27 eV), and by 0.7 at most. In a change of those from one species or surface to another it missed by 0.29 eV, or 23% of the changes' mean size. That met our own marks. On the molecules by which we chose the PAW files, r²SCAN's shifts differed on average from those of all-electron PySCF, whose whole core relaxes, by 0.03 eV for O (2%; 8 molecules; 0.05 eV in the final-state part alone), 0.05 eV for C (1%; 10 molecules; 0.03 eV in the final-state part alone) and 0.19 eV for Ta (6%; 3 molecules; 0.07 eV in the final-state part alone). In tests on Al, Cu or Ru, a line moved by 0.02 eV on average and 0.07 at most with the holes twice as far apart, at the same coverage (6 holes, in PBEsol); by 0.01 eV on average and 0.02 at most with a finer k-mesh (6 holes, in PBEsol); by 0.04 eV on average and 0.14 at most with a cutoff of 600 eV and exact projectors (6 holes, in r²SCAN). At the top of a tall species the holes' distance moved one by 0.11 eV. No thicker slab of a metal was tested. No shift of a surface species from a free molecule was checked against measurements, and such a one also has the error of the face's vacuum level. The lines are for this coverage, and include the field of the species in the other cells. In three PBEsol tests outside metals, a quarter of the coverage moved a line by 0.14 to 0.37 eV, or 14 to 27% of the species' change to the vacuum level. A line also depends on its structure: bonds 0.02 Å shorter moved one molecule's Hf 4f by 0.22 eV.", "substrate": {"about": "Its own lines are of a hole in a supercell of 64 atoms of the bulk crystal, at the slab's calculated lattice. The scales' crystals have lattices of their own, so even a pure metal's line can differ a little from the one that sets its scale.", "binding_energy_eV": {"Ta 4f7/2": {"r²SCAN": 21.57, "RPBE": 21.57, "PBEsol": 21.57}}, "clean_face's_work_function_eV": {"r²SCAN": 4.89, "RPBE": 4.66, "PBEsol": 4.88}, "work_function_with_the_species_in_r²SCAN_eV": 4.16}, "lines": [{"line": "O 1s", "atom": "O1", "which_is": "O in C2H3O, bonded to C, and to 3 Ta of the surface", "atoms_like_it_with_itself": 1, "bond_lengths_ang": {"C": [1.47], "surface Ta": [2.14, 2.18, 2.31]}, "height_over_the_clean_face's_outermost_heavy_atom_ang": 1.3, "binding_energy_eV": {"r²SCAN": 532.05, "RPBE": 532.07, "PBEsol": 532.26}, "shifts": [{"from": "free AcOH's O bonded to C", "eV": {"RPBE": -1.36, "PBEsol": -1.12}, "initial-state_part_in_r²SCAN_eV": 2.92, "final-state_part_in_r²SCAN_eV": -4.17}], "in_r²SCAN": {"bader_charge_without_and_with_the_hole_e": [-1.18, -0.76], "species'_gain_of_bader_electrons_with_the_hole": 0.65, "correction_for_the_hole's_images_already_included_eV": 0.0}}, {"line": "C 1s", "atom": "C2", "which_is": "C in C2H3O, bonded to O and C, and to 3 Ta of the surface", "atoms_like_it_with_itself": 1, "bond_lengths_ang": {"O": [1.47], "C": [1.5], "surface Ta": [2.26, 2.29, 2.3]}, "height_over_the_clean_face's_outermost_heavy_atom_ang": 1.5, "binding_energy_eV": {"r²SCAN": 284.63, "RPBE": 284.7, "PBEsol": 284.9}, "shifts": [{"from": "free AcOH's C bonded to 2 O and C", "eV": {"r²SCAN": -5.74, "RPBE": -5.61, "PBEsol": -5.38}, "initial-state_part_in_r²SCAN_eV": -0.98, "final-state_part_in_r²SCAN_eV": -4.76}], "in_r²SCAN": {"bader_charge_without_and_with_the_hole_e": [-0.38, -0.85], "species'_gain_of_bader_electrons_with_the_hole": 0.84, "correction_for_the_hole's_images_already_included_eV": 0.0}}, {"line": "O 1s", "atom": "O3", "which_is": "O in OH, bonded to H, and to 3 Ta of the surface", "atoms_like_it_with_itself": 1, "bond_lengths_ang": {"H": [0.96], "surface Ta": [2.2, 2.22, 2.28]}, "height_over_the_clean_face's_outermost_heavy_atom_ang": 1.4, "binding_energy_eV": {"r²SCAN": 532.77, "RPBE": 532.71, "PBEsol": 532.83}, "shifts": [{"from": "free AcOH's O bonded to H and C", "eV": {"r²SCAN": -2.48, "RPBE": -2.64, "PBEsol": -2.43}, "initial-state_part_in_r²SCAN_eV": 1.31, "final-state_part_in_r²SCAN_eV": -3.79}], "in_r²SCAN": {"bader_charge_without_and_with_the_hole_e": [-1.38, -0.95], "species'_gain_of_bader_electrons_with_the_hole": 0.45, "correction_for_the_hole's_images_already_included_eV": 0.0}}, {"line": "C 1s", "atom": "C4", "which_is": "C in C2H3O, bonded to 3 H and C", "atoms_like_it_with_itself": 1, "bond_lengths_ang": {"H": [1.09, 1.09, 1.09], "C": [1.5]}, "height_over_the_clean_face's_outermost_heavy_atom_ang": 3.0, "binding_energy_eV": {"r²SCAN": 284.75, "RPBE": 284.8, "PBEsol": 284.76}, "shifts": [{"from": "free AcOH's C bonded to 3 H and C", "eV": {"r²SCAN": -1.94, "RPBE": -2.04, "PBEsol": -1.92}, "initial-state_part_in_r²SCAN_eV": 0.73, "final-state_part_in_r²SCAN_eV": -2.67}], "in_r²SCAN": {"bader_charge_without_and_with_the_hole_e": [0.04, -1.12], "species'_gain_of_bader_electrons_with_the_hole": 0.55, "correction_for_the_hole's_images_already_included_eV": -0.04}}, {"line": "Ta 4f7/2", "atom": "Ta5", "which_is": "surface Ta bonded to 10 Ta, and to 2 O and C of the species", "atoms_like_it_with_itself": 1, "bond_lengths_ang": {"Ta": "2.81 to 3.32", "species O": [2.14, 2.28], "species C": [2.3]}, "height_over_the_clean_face's_outermost_heavy_atom_ang": 0.0, "binding_energy_eV": {"r²SCAN": 22.38, "RPBE": 22.33, "PBEsol": 22.31}, "shifts": [{"from": "the substrate's own line", "eV": {"r²SCAN": 0.81, "RPBE": 0.76, "PBEsol": 0.75}, "initial-state_part_in_r²SCAN_eV": 0.86, "final-state_part_in_r²SCAN_eV": -0.05}], "in_r²SCAN": {"bader_charge_without_and_with_the_hole_e": [0.66, -0.04], "correction_for_the_hole's_images_already_included_eV": 0.0}}, {"line": "Ta 4f7/2", "atom": "Ta6", "which_is": "surface Ta bonded to 10 Ta, and to O and C of the species", "atoms_like_it_with_itself": 1, "bond_lengths_ang": {"Ta": "2.78 to 3.38", "species O": [2.18], "species C": [2.26]}, "height_over_the_clean_face's_outermost_heavy_atom_ang": 0.0, "binding_energy_eV": {"r²SCAN": 22.15, "RPBE": 22.11, "PBEsol": 22.1}, "shifts": [{"from": "the substrate's own line", "eV": {"r²SCAN": 0.58, "RPBE": 0.54, "PBEsol": 0.53}, "initial-state_part_in_r²SCAN_eV": 0.62, "final-state_part_in_r²SCAN_eV": -0.04}], "in_r²SCAN": {"bader_charge_without_and_with_the_hole_e": [0.35, -0.36], "correction_for_the_hole's_images_already_included_eV": 0.0}}, {"line": "Ta 4f7/2", "atom": "Ta7", "which_is": "surface Ta bonded to 10 Ta, and to O of the species", "atoms_like_it_with_itself": 3, "bond_lengths_ang": {"Ta": "2.77 to 3.40", "species O": [2.2]}, "height_over_the_clean_face's_outermost_heavy_atom_ang": 0.0, "binding_energy_eV": {"r²SCAN": 22.18, "RPBE": 22.14, "PBEsol": 22.14}, "shifts": [{"from": "the substrate's own line", "eV": {"r²SCAN": 0.62, "RPBE": 0.57, "PBEsol": 0.58}, "initial-state_part_in_r²SCAN_eV": 0.71, "final-state_part_in_r²SCAN_eV": -0.09}], "in_r²SCAN": {"bader_charge_without_and_with_the_hole_e": [0.14, -0.54], "range_of_the_like_atoms'_initial-state_shifts_from_this_one_eV": [-0.11, 0.19], "correction_for_the_hole's_images_already_included_eV": 0.0}}, {"line": "Ta 4f7/2", "atom": "Ta8", "which_is": "surface Ta bonded to 10 Ta, and to C of the species", "atoms_like_it_with_itself": 1, "bond_lengths_ang": {"Ta": "2.77 to 3.44", "species C": [2.29]}, "height_over_the_clean_face's_outermost_heavy_atom_ang": 0.1, "binding_energy_eV": {"r²SCAN": 22.18, "RPBE": 22.14, "PBEsol": 22.13}, "shifts": [{"from": "the substrate's own line", "eV": {"r²SCAN": 0.61, "RPBE": 0.57, "PBEsol": 0.57}, "initial-state_part_in_r²SCAN_eV": 0.69, "final-state_part_in_r²SCAN_eV": -0.08}], "in_r²SCAN": {"bader_charge_without_and_with_the_hole_e": [0.24, -0.45], "correction_for_the_hole's_images_already_included_eV": 0.0}}], "agreement_of_the_functionals": {"shifts_whose_sign_they_agree_on": 8, "shifts_whose_sign_they_disagree_on": 0, "their_mean_span": "0.14 eV, or 8% of the shifts' mean size"}, "clean_face's_top_atoms'_binding_energies_in_r²SCAN_eV": ["Ta bonded to 10 Ta, 0.0 Å deep: 21.91", "Ta bonded to 14 Ta, 2.2 Å deep: 21.58"], "structure": {"about": "In Å, with z along the outward normal. The atoms with lines are numbered, and the rest of the species and the slab's nearest atoms follow.", "cell_ang": [[11.41, 0.0, 0.0], [-3.803, 10.757, 0.0], [0.0, 0.0, 21.0]], "atoms": ["O1 0.00 0.00 0.00", "C2 -0.02 -1.46 0.16", "O3 -3.03 0.50 0.03", "C4 0.01 -1.84 1.61", "Ta5 -1.57 -0.61 -1.32", "Ta6 1.53 -0.78 -1.34", "Ta7 -2.48 2.16 -1.31", "Ta8 -0.48 -3.20 -1.25", "H 0.94 -1.51 2.09", "H -0.05 -2.93 1.72", "H -0.84 -1.40 2.15", "H -3.02 0.50 0.99", "Ta -4.39 -0.66 -1.28", "Ta 0.40 1.89 -1.27", "Ta 0.42 -2.01 -3.58", "Ta -3.41 4.76 -1.33", "Ta -1.48 3.38 -3.60", "Ta 4.32 -0.67 -1.32", "Ta -2.44 -2.00 -3.61", "Ta -0.53 0.69 -3.59", "Ta 2.34 0.68 -3.60", "Ta 2.42 -3.45 -1.35", "Ta -3.40 0.69 -3.55", "Ta -1.48 -4.66 -3.55", "Ta -5.38 2.10 -1.36", "Ta -3.38 -3.32 -1.39", "Ta 3.29 -2.02 -3.58", "Ta -0.52 4.63 -1.34", "Ta -4.35 3.39 -3.58", "Ta 3.25 2.01 -1.36", "Ta 1.38 -4.70 -3.58", "Ta -2.46 -6.02 -1.35"]}, "run_times": ["the ground state of a slab in VASP, in PBEsol and then RPBE and then r²SCAN (72 atoms): 2,971 s on 16 vCPUs (AMD EPYC).", "a core hole of a slab in VASP, in PBEsol and then RPBE and then r²SCAN, 8 runs (72 atoms): 1,452 to 2,500 s each on 16 vCPUs (AMD EPYC, Intel Xeon)."]}